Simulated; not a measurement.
{"formula": "Y8Cu7MgO20", "space_group": "P1", "property": "relaxed structure and formation energy", "method": {"name": "r²SCAN", "program": "dft", "known_error": "On oxides and halides in our tests, it missed measured formation enthalpies by 0.07 eV per atom and volumes by 1% on average. Its competing phases and elements may have used any of our builds. Put on one zero, their energies agreed within 0.13 meV per atom in nine of ten, but about one magnetic run in fifty ended in another state."}, "notes": ["The hull is built from a list of measured and predicted phases of these elements, in the same method. Most of those were relaxed by a learned potential and then loosely by DFT, which in a few left the potential's cell as it was.", "In our tests the cohesive energies of 22 transition metals missed by 0.4 eV per atom on average, and a compound carries its elements' errors in proportion.", "A label such as Y1 counts that element's sites, in the structure's order.", "Our list of phases has no other structure of this formula, so none was compared.", "The relaxed crystal is itself among the listed phases, one from the Materials Project.", "r²SCAN can choose the wrong magnetic order, or give one to a crystal that really has none."], "caution": "Some of these results are doubtful; see the notes after them.", "structure": {"cell": {"a": 3.496, "b": 10.795, "c": 12.493, "alpha": 90.37, "beta": 90.09, "gamma": 90.28}, "sites": [["Y", "1a", 0, 0, 0], ["Y", "1a", 0.0035, 0.1671, 0.6753], ["Y", "1a", 0.0369, 0.6681, 0.6698], ["Y", "1a", 0.0386, 0.5013, 0.0074], ["Y", "1a", 0.496, 0.4152, 0.5036], ["Y", "1a", 0.4893, 0.2475, 0.177], ["Y", "1a", 0.553, 0.7502, 0.1746], ["Y", "1a", 0.549, 0.9155, 0.5034], ["Cu", "1a", 0.1123, 0.9687, 0.2866], ["Cu", "1a", 0.1154, 0.6963, 0.3888], ["Cu", "1a", 0.4395, 0.2222, 0.8903], ["Cu", "1a", 0.4407, 0.9464, 0.7842], ["Cu", "1a", 0.6121, 0.4516, 0.7882], ["Cu", "1a", 0.9277, 0.1952, 0.3915], ["Cu", "1a", 0.9318, 0.4689, 0.2879], ["Mg", "1a", 0.5241, 0.7104, 0.885], ["O", "1a", -0.0017, 0.5312, 0.4382], ["O", "1a", -0.0023, 0.3804, 0.15], ["O", "1a", -0.0013, 0.6061, 0.8456], ["O", "1a", 0.049, 0.8829, 0.1466], ["O", "1a", 0.0437, 0.7837, 0.5247], ["O", "1a", 0.0502, 0.0306, 0.4363], ["O", "1a", 0.0533, 0.6335, 0.2407], ["O", "1a", 0.1312, 0.0842, 0.8379], ["O", "1a", 0.4273, 0.8338, 0.3379], ["O", "1a", 0.5057, 0.2839, 0.7416], ["O", "1a", 0.5047, 0.1358, 0.0277], ["O", "1a", 0.5033, 0.8857, 0.9328], ["O", "1a", 0.5084, 0.0361, 0.6478], ["O", "1a", 0.5357, 0.6299, 0.0316], ["O", "1a", 0.537, 0.7817, 0.7306], ["O", "1a", 0.5422, 0.5311, 0.6522], ["O", "1a", 0.5507, 0.3911, 0.9325], ["O", "1a", 0.6198, 0.3326, 0.3402], ["O", "1a", 0.9853, 0.1333, 0.2419], ["O", "1a", 0.9986, 0.2833, 0.5294]], "relaxed_in": "r²SCAN", "before_relaxation": {"source": "a calculated one from the Materials Project", "space_group": "P1", "cell": {"a": 3.532, "b": 10.903, "c": 12.647, "alpha": 90.44, "beta": 90.16, "gamma": 90.26}, "sites": [["Y", "1a", 0, 0, 0], ["Y", "1a", 0.0011, 0.1673, 0.6754], ["Y", "1a", 0.0451, 0.6688, 0.6705], ["Y", "1a", 0.0496, 0.5, 0.0047], ["Y", "1a", 0.4961, 0.4188, 0.5022], ["Y", "1a", 0.4971, 0.2508, 0.1763], ["Y", "1a", 0.5555, 0.7518, 0.1744], ["Y", "1a", 0.5567, 0.9196, 0.5019], ["Cu", "1a", 0.1175, 0.9735, 0.2855], ["Cu", "1a", 0.1193, 0.7015, 0.3902], ["Cu", "1a", 0.4389, 0.22, 0.8907], ["Cu", "1a", 0.4395, 0.9446, 0.7847], ["Cu", "1a", 0.6197, 0.4505, 0.7875], ["Cu", "1a", 0.9338, 0.2001, 0.3919], ["Cu", "1a", 0.9357, 0.4738, 0.2868], ["Mg", "1a", 0.5391, 0.7096, 0.886], ["O", "1a", 0.0007, 0.5355, 0.4387], ["O", "1a", 0.0063, 0.383, 0.1488], ["O", "1a", 0.0076, 0.6045, 0.8453], ["O", "1a", 0.0498, 0.884, 0.1462], ["O", "1a", 0.0523, 0.7886, 0.527], ["O", "1a", 0.0549, 0.0351, 0.4364], ["O", "1a", 0.0574, 0.6386, 0.2422], ["O", "1a", 0.1292, 0.082, 0.8375], ["O", "1a", 0.4291, 0.8387, 0.3372], ["O", "1a", 0.5027, 0.2821, 0.7425], ["O", "1a", 0.504, 0.1351, 0.0293], ["O", "1a", 0.5043, 0.8845, 0.9347], ["O", "1a", 0.5065, 0.0365, 0.6475], ["O", "1a", 0.5465, 0.629, 0.0324], ["O", "1a", 0.5458, 0.7796, 0.7334], ["O", "1a", 0.5498, 0.5315, 0.6513], ["O", "1a", 0.5596, 0.3891, 0.9322], ["O", "1a", 0.6296, 0.3375, 0.3392], ["O", "1a", 0.9938, 0.1384, 0.242], ["O", "1a", 0.9987, 0.2872, 0.531]]}}, "values": {"formation_energy_eV_per_atom": -2.575, "energy_above_hull_meV_per_atom": 41, "cohesive_energy_eV_per_atom": 5.87, "band_gap_eV": 1.1, "gap_is_direct": true, "least_direct_gap_eV": 1.1, "density_g_per_cm3": 5.28, "volume_Å3_per_atom": 13.1, "magnetic_order": "ferrimagnetic", "kind_of_order_is_decided_in_this_method": false, "net_moment_μB_per_formula_unit": 1.0, "dimensions_of_bonding": 3, "is_polar": true, "nearest_neighbours_Å": {"Cu–O": 1.92, "Mg–O": 1.98, "Y–O": 2.2}, "neighbours": {"Y1, Y2, Y3, Y4, Y5, Y6, Y7 and Y8": "6 O at 2.20 to 2.35 Å [YO₆ octahedron, angles 74 to 109°]", "Cu1, Cu2, Cu3, Cu4, Cu6 and Cu7": "4 O at 1.92 to 2.00 Å [CuO₄, with angles of 85 to 165°]", "Cu5": "5 O (3 at 1.92 to 1.93, 1 at 2.25 and 1 at 2.81 Å)", "Mg": "5 O at 1.98 to 2.20 Å [MgO₅ trigonal bipyramid]", "O1, O6, O7, O8, O9, O10, O17, O18 and O19": "2 Cu at 1.92 to 2.00 Å (92 to 113° apart) and 2 Y at 2.27 to 2.35 Å", "O2, O4, O5, O11, O13, O16 and O20": "1 Cu at 1.92 to 1.99 Å and 3 Y at 2.21 to 2.32 Å", "O3": "2 Mg at 2.07 and 2.20 Å, 2 Cu at 2.25 and 2.81 Å and 2 Y at 2.31 and 2.33 Å", "O12 and O15": "1 Mg at 1.98 to 2.08 Å, 1 Cu at 1.93 to 1.98 Å and 2 Y at 2.26 to 2.31 Å", "O14": "1 Mg at 2.03 Å and 3 Y (1 at 2.20, 1 at 2.24 and 1 at 2.27 Å)"}, "shortest_distances_of_other_pairs_Å": {"Cu–Cu": 2.82, "Cu–Mg": 2.86, "Y–Cu": 3.14, "Y–Mg": 3.21, "Y–Y": 3.5, "Mg–Mg": 3.5}, "lowest_mixture_of_other_formulas": [{"formula": "Y2O3", "space_group": "Ia-3", "share_of_atoms": 0.556, "formation_energy_eV_per_atom": -3.871, "structure_is_from": "the Materials Project"}, {"formula": "CuO", "space_group": "C2/c", "share_of_atoms": 0.389, "formation_energy_eV_per_atom": -0.771, "structure_is_from": "the Materials Project"}, {"formula": "MgO", "space_group": "Fm-3m", "share_of_atoms": 0.056, "formation_energy_eV_per_atom": -2.973, "structure_is_from": "the Materials Project"}], "energy_above_that_mixture_meV_per_atom": 41}, "notes_on_the_results": {"notes": ["DFT reaches this structure both by itself and after a learned potential has taken the relaxation's first steps. No distortion of lower symmetry was looked for, except any that an order of spins or orbitals brings, so the crystal may be unstable against one.", "Through its 6 O, each Y shares edges with 2 Y, 2 Cu and 0 to 2 Mg, and corners with 5 Y (Y–O–Y 112 to 166°), 3 to 5 Cu and 0 to 2 Mg. Through its 4 to 5 O, each Cu shares edges with 2 to 4 Y, 0 to 1 Cu and 0 to 1 Mg, and corners with 3 to 5 Y, 1 to 2 Cu (Cu–O–Cu 87 to 113°) and 0 to 2 Mg. Through its 5 O, Mg shares edges with 4 Y and 2 Cu, and corners with 3 Y, 2 Cu and 2 Mg (Mg–O–Mg 110°).", "The formation energy is relative to hcp Y (ferromagnetic in r²SCAN, unlike the real metal; the moments lower that metal by about 40 meV per Y atom), fcc Cu, hcp Mg and O₂ molecules.", "The magnetic order is undecided, since the lowest states are too close to rank with confidence.", "The band gap is direct, at the zone-boundary point k = (0, 0.5, −0.5). Both edges of the gap belong to the majority spin. The conduction bands are as low at Γ, to within 0.01 eV. Here k is in the reciprocal axes of the conventional cell.", "Without a U, the gap in r²SCAN of a compound with moments on an open d shell can be several times too narrow."]}, "run_times": {"relaxation_and_ground_state": ["The learned potential PET-MAD, first guess at the structure, which DFT may not use (36 atoms): 22 s on 4 vCPUs (Intel Xeon).", "r²SCAN single point, 58 runs: from 23 s (36 atoms, 24 k-points, spin-polarised, light settings) to 6.7 min (72 atoms, 48 k-points, spin-polarised) on 16 vCPUs, summing to 58 min.", "r²SCAN relaxation, 2 runs (36 atoms, spin-polarised): 1.9 min (24 k-points, 5 steps) and 4.6 min (96 k-points, 11 steps) on 16 vCPUs.", "r²SCAN single point with band energies, 2 runs (36 atoms, 96 k-points, spin-polarised): 3.6 min (bands at 30 k-points) and 7.4 min (bands at 87 k-points) on 16 vCPUs (Intel Xeon).", "Together these used 20 vCPU-hours."]}}